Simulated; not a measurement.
{"series": "Capture at the levels of Fe_i in 4H-SiC", "what_changes": "the charge", "about": "These values are gathered from the members' own records, and the series may have further members that aren't given here. A pair of members is compared in the methods that have both. The methods disagree on it if two put it in opposite orders, each by more than any stated margin, and it's otherwise too close to tell if one is within that margin. Signs are counted likewise. A percentage is null where the mean size is within the margin. Agreement between methods doesn't show that they're right.", "quantities": [{"quantity": "the level above the valence band, in eV", "methods_and_checks": ["DFT, in supercells of 120 to 224 sites, with the screened hybrid HSE06, r²SCAN with 1/ε∞ of exact exchange (DD-r²SCAN), the middle-range hybrid HISS and plain r²SCAN. Each has its own band edges and its own curves, along the line between the two charges' minima. A small v is a vacancy. HSE06's levels passed their lab check, missing 55 measured ones, mostly in Si, Ge and GaN, by 0.13 eV on average (10% of the gap), while HISS's and r²SCAN's failed it. HSE06's differences within a host missed by 0.14 eV, nearly their own mean size, its only three in oxides were about 0.4 eV too shallow, and no gate oxide or silicon nitride was checked."], "members": [{"member": "(0/-1)", "HSE06": 2.63, "DD-r²SCAN": 2.8, "HISS": 3.15, "r²SCAN": 2.01}, {"member": "(-1/-2)", "HSE06": 2.94, "DD-r²SCAN": 3.09, "HISS": 3.51, "r²SCAN": 2.3}], "agreement": {"margin": 0.03, "all methods": {"on_each_member's_sign": {"agree": 2, "disagree": 0}, "on_each_pair's_order": {"agree": 1, "disagree": 0}}, "DD-r²SCAN against HSE06": {"on_each_member's_sign": {"agree": 2, "disagree": 0}, "on_each_pair's_order": {"agree": 1, "disagree": 0}, "mean_difference": 0.16, "mean_absolute_difference_as_percent_of_the_mean_size": 5.7, "mean_absolute_difference_in_changes_between_members_as_percent_of_their_mean_size": 6.5}, "HISS against HSE06": {"on_each_member's_sign": {"agree": 2, "disagree": 0}, "on_each_pair's_order": {"agree": 1, "disagree": 0}, "mean_difference": 0.545, "mean_absolute_difference_as_percent_of_the_mean_size": 19.6, "mean_absolute_difference_in_changes_between_members_as_percent_of_their_mean_size": 16.1}, "r²SCAN against HSE06": {"on_each_member's_sign": {"agree": 2, "disagree": 0}, "on_each_pair's_order": {"agree": 1, "disagree": 0}, "mean_difference": -0.63, "mean_absolute_difference_as_percent_of_the_mean_size": 22.6, "mean_absolute_difference_in_changes_between_members_as_percent_of_their_mean_size": 6.5}}}, {"quantity": "the mean of the two charges' relaxation energies, in eV", "methods_and_checks": ["DFT, in supercells of 120 to 224 sites, with the screened hybrid HSE06, r²SCAN with 1/ε∞ of exact exchange (DD-r²SCAN), the middle-range hybrid HISS and plain r²SCAN. Each has its own band edges and its own curves, along the line between the two charges' minima. A small v is a vacancy. These missed their lab check: 20 in HSE06, mostly in GaN, were too large by 0.17 eV on average (53% of their mean), as an offset and not a factor, though changes within a host were good to 28%."], "members": [{"member": "(0/-1)", "HSE06": 0.44, "DD-r²SCAN": 0.43, "HISS": 0.48, "r²SCAN": 0.38}, {"member": "(-1/-2)", "HSE06": 0.33, "DD-r²SCAN": 0.34, "HISS": 0.37, "r²SCAN": 0.29}], "agreement": {"margin": 0.03, "all methods": {"on_each_member's_sign": {"agree": 2, "disagree": 0}, "on_each_pair's_order": {"agree": 1, "disagree": 0}}, "DD-r²SCAN against HSE06": {"on_each_member's_sign": {"agree": 2, "disagree": 0}, "on_each_pair's_order": {"agree": 1, "disagree": 0}, "mean_difference": 0.0, "mean_absolute_difference_as_percent_of_the_mean_size": 2.6, "mean_absolute_difference_in_changes_between_members_as_percent_of_their_mean_size": 18.2}, "HISS against HSE06": {"on_each_member's_sign": {"agree": 2, "disagree": 0}, "on_each_pair's_order": {"agree": 1, "disagree": 0}, "mean_difference": 0.04, "mean_absolute_difference_as_percent_of_the_mean_size": 10.4, "mean_absolute_difference_in_changes_between_members_as_percent_of_their_mean_size": 0.0}, "r²SCAN against HSE06": {"on_each_member's_sign": {"agree": 2, "disagree": 0}, "on_each_pair's_order": {"agree": 1, "disagree": 0}, "mean_difference": -0.05, "mean_absolute_difference_as_percent_of_the_mean_size": 13.0, "mean_absolute_difference_in_changes_between_members_as_percent_of_their_mean_size": 18.2}}}, {"quantity": "the classical barrier to capturing an electron, in eV, where the level is in the gap and the curves give one under 2.5", "methods_and_checks": ["DFT, in supercells of 120 to 224 sites, with the screened hybrid HSE06, r²SCAN with 1/ε∞ of exact exchange (DD-r²SCAN), the middle-range hybrid HISS and plain r²SCAN. Each has its own band edges and its own curves, along the line between the two charges' minima. A small v is a vacancy. These missed their lab check: half of 16 in HSE06 were 0.12 to 2.3 eV where the measured activation energy is under 0.09, so a high one doesn't show that the real capture is slow."], "members": [{"member": "(0/-1)", "note": "HSE06's, DD-r²SCAN's, HISS's and r²SCAN's rest on an extended curve.", "HSE06": 0.0, "DD-r²SCAN": 0.05, "HISS": 0.0, "r²SCAN": 0.03}, {"member": "(-1/-2)", "HSE06": 0.01, "DD-r²SCAN": 0.01, "HISS": 0.03, "r²SCAN": 0.0}], "agreement": {"margin": 0.03, "all methods": {"on_each_member's_sign": {"agree": 0, "disagree": 0, "too_close_to_tell": 2}, "on_each_pair's_order": {"agree": 0, "disagree": 0, "too_close_to_tell": 1}}, "DD-r²SCAN against HSE06": {"on_each_member's_sign": {"agree": 0, "disagree": 0, "too_close_to_tell": 2}, "on_each_pair's_order": {"agree": 0, "disagree": 0, "too_close_to_tell": 1}, "mean_difference": 0.025, "mean_absolute_difference_as_percent_of_the_mean_size": null, "mean_absolute_difference_in_changes_between_members_as_percent_of_their_mean_size": null}, "HISS against HSE06": {"on_each_member's_sign": {"agree": 0, "disagree": 0, "too_close_to_tell": 2}, "on_each_pair's_order": {"agree": 0, "disagree": 0, "too_close_to_tell": 1}, "mean_difference": 0.01, "mean_absolute_difference_as_percent_of_the_mean_size": null, "mean_absolute_difference_in_changes_between_members_as_percent_of_their_mean_size": null}, "r²SCAN against HSE06": {"on_each_member's_sign": {"agree": 0, "disagree": 0, "too_close_to_tell": 2}, "on_each_pair's_order": {"agree": 0, "disagree": 0, "too_close_to_tell": 1}, "mean_difference": 0.01, "mean_absolute_difference_as_percent_of_the_mean_size": null, "mean_absolute_difference_in_changes_between_members_as_percent_of_their_mean_size": null}}}]}